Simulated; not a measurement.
{"formula": "Ag2GeTeS2", "space_group": "Imm2", "property": "point defect", "of": {"defect": "F on Te's site"}, "method": {"name": "HSE06 supercell at one k-point, with the atoms held where r²SCAN+rVV10 left them after a search in PBEsol, and corrected for its size", "program": "VASP 6.6.1, with our DFT code for the band gap and the permittivities, our DFT code for the step to the valence-band top, and pydefect 0.10.1 for the correction", "known_error": "Twenty donors' levels were 0.13 eV from measured ones on average, but the eight deeper than 0.1 eV were 0.3 off and the worst 1.2. Any check of this hybrid's levels against measurement, here or in the notes, used r²SCAN's step from the supercell's highest filled level to the valence-band top. None was repeated with the hybrid's own step, which is used here. That step is calculated in our DFT code, and is taken to be the same in VASP."}, "notes": ["Charges from +1 to −1 were calculated, in a supercell of 48 atoms whose images lie 10.2 Å apart. There, at one mean-value k-point, away from Γ, VASP relaxed twelve defect structures with PBEsol, and then, with r²SCAN+rVV10, the best at each charge that the defect held. A relaxation stops, often at its first step in the second functional, once it is predicted to gain under 4 meV more in the first or 8 meV in the second, and that gain is counted. One that runs out of steps may have up to 50 meV left. The size correction (after Kumagai and Oba) uses a static permittivity of 9.9 to 12.3 by axis, from our DFT code's perturbation theory with r²SCAN. That functional gives this crystal a direct gap of only 0.42 eV, so the permittivity is a rough one, from a coarse k-mesh that avoids the points of high symmetry.", "Only the nearest neighbours are listed, so longer bonds may be left out.", "The remaining notes are on the crystal's structure and ground state.", "r²SCAN+rVV10 puts Cu's and Ag's filled d levels too high, so such a compound's gap is typically 0.6 to 1.1 eV too narrow, and can close."], "caution": "Some of these results are doubtful; see the notes after them.", "structure": {"cell": {"a": 4.113, "b": 11.938, "c": 6.065}, "sites": [["Ag", "4d", 0, 0.3204, 0], ["Ge", "2a", 0, 0, 0.0779], ["Te", "2b", 0, 0.5, 0.3006], ["S", "4d", 0, 0.1577, 0.2643]], "relaxed_in": "r²SCAN+rVV10", "starting_structure": "a calculated one, made by putting other elements into a structure from the Materials Project or the Crystallography Open Database and relaxing it with the learned potential PET-OMat"}, "values": {"host_band_gap_eV": 0.98, "stable_charges": [1, 0, -1], "transition_levels": [{"charges": "+1/0", "above_valence_band_eV": 0.47, "below_conduction_band_eV": 0.52}, {"charges": "0/-1", "above_valence_band_eV": 0.6, "below_conduction_band_eV": 0.38}]}, "ground_state": {"method": "r²SCAN+rVV10", "program": "our DFT code", "energy_above_hull_meV_per_atom": 37, "magnetic_order": "none"}, "notes_on_the_results": {"notes": ["VASP then ran HSE06 on three of the defect's structures and on the perfect cell, with the atoms held. Those are the states that were stable in r²SCAN or might become so, and the hybrid hasn't tested any other charge. The valence-band top is the perfect cell's highest level, moved by HSE06's own step from its k-point to the true top, and the gap of 1.0 eV is HSE06's by our DFT code. These values leave out spin–orbit coupling, which hardly changes the ground state's gap. The step from the perfect cell's highest filled level to the valence-band top is 0.41 eV, by two HSE06 runs in our DFT code on r²SCAN+rVV10's structures: the perfect supercell at its one k-point, and the crystal's own cell on a k-mesh. Having only one k-point shifts that level, usually downwards through the exact exchange, and counting the step from it cancels that error.", "As the Fermi level rises through the gap, the defect's charge goes from +1 to 0, then −1. (+1/0) lies 0.47 eV above the valence-band top and 0.52 eV below the conduction-band bottom. (0/−1) lies 0.60 eV above the valence-band top and 0.38 eV below the conduction-band bottom.", "Counting from the valence-band top, the study from r²SCAN+rVV10's energies, in the same gap, has (+1/0) at 0.39 eV; (0/−1) at 0.61 eV.", "At a charge of +1, it has 1 Ge at 1.78 Å, where Te had 2 Ge at 2.66 Å and 2 Ag at 2.81 Å (of which 2 Ag are now 3.60 Å away and 1 Ge is now 3.67 Å away), and lies 0.9 Å off the site. At a charge of 0, with one unpaired electron and 60% of the atoms' spin on one Ge and two S, it has 1 Ge at 1.79 Å, where Te had 2 Ge at 2.66 Å and 2 Ag at 2.81 Å (of which 2 Ag are now 3.67 Å away and 1 Ge is now 3.02 Å away), and lies 1.0 Å off the site. At a charge of −1, it has 1 Ge at 1.79 Å, where Te had 2 Ge at 2.66 Å and 2 Ag at 2.81 Å (of which 2 Ag are now 3.50 Å away and 1 Ge is now 2.99 Å away), and lies 1.1 Å off the site.", "The charge 0 is stable by only 0.07 eV, which is within this method's error, so it may not be stable at all."]}, "run_times": {"this_property": ["Our DFT code, r²SCAN single point, 2 runs (6 atoms): 9 s (64 k-points) and 15 s (240 k-points) on 4 vCPUs (AMD EPYC).", "Our DFT code, r²SCAN single point with band energies, 2 runs (6 atoms, 144 k-points): 9 s (bands at 4 k-points) and 29 s (bands at 162 k-points) on 4 vCPUs (AMD EPYC).", "Our DFT code, HSE06 single point with band energies (6 atoms, 135 k-points, bands at 1 k-point): 70 s on 16 vCPUs (AMD EPYC).", "Our DFT code, HSE06 single point (6 atoms, 135 k-points): 60 s on 16 vCPUs (AMD EPYC).", "Our DFT code, r²SCAN single point with band energies (6 atoms, 135 k-points, bands at 4 k-points): 11 s on 4 vCPUs (Intel Xeon 6975P-C).", "Our DFT code, r²SCAN DFPT permittivity and Born charges with their ground state (6 atoms, 48 k-points): 1.7 min on 4 vCPUs (AMD EPYC).", "Our DFT code, r²SCAN DFPT Γ-point phonons with their ground state (6 atoms, 48 k-points): 5.9 min on 4 vCPUs (AMD EPYC 9R45).", "pydefect, finite-size charge corrections, 18 runs: 2 to 3 s each on 4 vCPUs, summing to 39 s.", "Our DFT code, HSE06 single point of the perfect supercell for the step to the valence-band top (48 atoms, 1 k-point): 15 s on 16 vCPUs (Intel Xeon).", "Our DFT code, HSE06 single point with band edges for the step to the valence-band top (6 atoms, 175 k-points): 13 s on 16 vCPUs (Intel Xeon).", "Its runs, timed or not, include those on the perfect crystal, and the semilocal search for the defect's structures."]}}